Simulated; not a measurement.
{"series": "Ions by the loss of X from B(PMe3)X3, in the gas", "what_changes": "the ligand X", "about": "These values are gathered from the members' own records, and the series may have further members that aren't given here. A pair of members is compared in the methods that have both. The methods disagree on it if two put it in opposite orders, each by more than any stated margin, and it's otherwise too close to tell if one is within that margin. Signs are counted likewise. A percentage is null where the mean size is within the margin. Agreement between methods doesn't show that they're right.", "quantities": [{"quantity": "the threshold at 0 K of dissociative attachment, with the electron on what is lost, in eV", "methods_and_checks": ["A threshold is the least energy that an electron has to bring for the parts at rest, with no barrier or resonance calculated, and a negative one means that the step gives out energy. Single points in PySCF, in a triple-zeta basis with diffuse functions (quadruple zeta for CCSD(T)), on ωB97X-D3(BJ) structures, with a shared spin–orbit shift and, unless the value is vertical, zero-point energy. A member may never have been made. Each ion has the lowest form that any start reached. Other isomers weren't searched for, and may lie lower. Thresholds of attachment aren't checked against measurements."], "members": [{"member": "e⁻ + BH3(PMe3) → BH2(PMe3) + H⁻ (X = H)", "ωB97M-V": 3.22, "PBE0-D3(BJ)": 3.21, "r²SCAN-D4": 3.07, "B2GP-PLYP-D3(BJ)": 3.36, "CCSD(T)": 3.2}, {"member": "e⁻ + BMe3(PMe3) → BMe2(PMe3) + CH3⁻ (X = Me)", "ωB97M-V": 3.63, "PBE0-D3(BJ)": 3.55, "r²SCAN-D4": 3.36, "B2GP-PLYP-D3(BJ)": 3.6, "CCSD(T)": 3.58}, {"member": "e⁻ + BF3(PMe3) → BF2(PMe3) + F⁻ (X = F)", "ωB97M-V": 3.65, "PBE0-D3(BJ)": 3.47, "r²SCAN-D4": 3.45, "B2GP-PLYP-D3(BJ)": 3.56, "CCSD(T)": 3.64}, {"member": "e⁻ + BCl3(PMe3) → BCl2(PMe3) + Cl⁻ (X = Cl)", "ωB97M-V": 1.15, "PBE0-D3(BJ)": 1.05, "r²SCAN-D4": 0.91, "B2GP-PLYP-D3(BJ)": 1.13, "CCSD(T)": 1.15}, {"member": "e⁻ + BBr3(PMe3) → BBr2(PMe3) + Br⁻ (X = Br)", "ωB97M-V": 0.68, "PBE0-D3(BJ)": 0.59, "r²SCAN-D4": 0.43, "B2GP-PLYP-D3(BJ)": 0.69, "CCSD(T)": 0.64}], "agreement": {"margin": 0.05, "all methods": {"on_each_member's_sign": {"agree": 5, "disagree": 0}, "on_each_pair's_order": {"agree": 9, "disagree": 1}}, "PBE0-D3(BJ) against ωB97M-V": {"on_each_member's_sign": {"agree": 5, "disagree": 0}, "on_each_pair's_order": {"agree": 9, "disagree": 0, "too_close_to_tell": 1}, "mean_difference": -0.092, "mean_absolute_difference_as_percent_of_the_mean_size": 3.7, "mean_absolute_difference_in_changes_between_members_as_percent_of_their_mean_size": 4.3}, "r²SCAN-D4 against ωB97M-V": {"on_each_member's_sign": {"agree": 5, "disagree": 0}, "on_each_pair's_order": {"agree": 9, "disagree": 0, "too_close_to_tell": 1}, "mean_difference": -0.222, "mean_absolute_difference_as_percent_of_the_mean_size": 9.0, "mean_absolute_difference_in_changes_between_members_as_percent_of_their_mean_size": 3.4}, "B2GP-PLYP-D3(BJ) against ωB97M-V": {"on_each_member's_sign": {"agree": 5, "disagree": 0}, "on_each_pair's_order": {"agree": 9, "disagree": 0, "too_close_to_tell": 1}, "mean_difference": 0.002, "mean_absolute_difference_as_percent_of_the_mean_size": 2.4, "mean_absolute_difference_in_changes_between_members_as_percent_of_their_mean_size": 5.9}, "CCSD(T) against ωB97M-V": {"on_each_member's_sign": {"agree": 5, "disagree": 0}, "on_each_pair's_order": {"agree": 9, "disagree": 0, "too_close_to_tell": 1}, "mean_difference": -0.024, "mean_absolute_difference_as_percent_of_the_mean_size": 1.0, "mean_absolute_difference_in_changes_between_members_as_percent_of_their_mean_size": 1.5}}}, {"quantity": "the threshold at 0 K of dissociative ionisation, in eV", "methods_and_checks": ["A threshold is the least energy that an electron has to bring for the parts at rest, with no barrier or resonance calculated, and a negative one means that the step gives out energy. Single points in PySCF, in a triple-zeta basis with diffuse functions (quadruple zeta for CCSD(T)), on ωB97X-D3(BJ) structures, with a shared spin–orbit shift and, unless the value is vertical, zero-point energy. A member may never have been made. Each ion has the lowest form that any start reached. Other isomers weren't searched for, and may lie lower. The check that follows covers only the members that are marked as within it. On 16 measured thresholds of dissociative ionisation (of halomethanes, three hydrides and three carbonyls), ωB97M-V is off by a mean of 0.25 eV (2.1%), which passes the limit of 3% that was set beforehand, as do its trends."], "members": [{"member": "e⁻ + BH3(PMe3) → BH2(PMe3)⁺ + H + 2 e⁻ (X = H)", "ωB97M-V": 9.74, "PBE0-D3(BJ)": 9.7, "r²SCAN-D4": 9.77, "B2GP-PLYP-D3(BJ)": 9.58, "CCSD(T)": 9.73}, {"member": "e⁻ + BMe3(PMe3) → BMe2(PMe3)⁺ + CH3 + 2 e⁻ (X = Me)", "ωB97M-V": 8.38, "PBE0-D3(BJ)": 8.31, "r²SCAN-D4": 8.14, "B2GP-PLYP-D3(BJ)": 8.26, "CCSD(T)": 8.44}, {"member": "e⁻ + BF3(PMe3) → BF2(PMe3)⁺ + F + 2 e⁻ (X = F)", "ωB97M-V": 11.76, "PBE0-D3(BJ)": 11.63, "r²SCAN-D4": 11.75, "B2GP-PLYP-D3(BJ)": 11.7, "CCSD(T)": 11.8}, {"member": "e⁻ + BCl3(PMe3) → BCl2(PMe3)⁺ + Cl + 2 e⁻ (X = Cl)", "ωB97M-V": 10.03, "PBE0-D3(BJ)": 10.0, "r²SCAN-D4": 9.97, "B2GP-PLYP-D3(BJ)": 9.93, "CCSD(T)": 10.02}, {"member": "e⁻ + BBr3(PMe3) → BBr2(PMe3)⁺ + Br + 2 e⁻ (X = Br)", "ωB97M-V": 9.33, "PBE0-D3(BJ)": 9.39, "r²SCAN-D4": 9.35, "B2GP-PLYP-D3(BJ)": 9.33, "CCSD(T)": 9.39}], "agreement": {"margin": 0.05, "all methods": {"on_each_member's_sign": {"agree": 5, "disagree": 0}, "on_each_pair's_order": {"agree": 10, "disagree": 0}}, "PBE0-D3(BJ) against ωB97M-V": {"on_each_member's_sign": {"agree": 5, "disagree": 0}, "on_each_pair's_order": {"agree": 10, "disagree": 0}, "mean_difference": -0.042, "mean_absolute_difference_as_percent_of_the_mean_size": 0.7, "mean_absolute_difference_in_changes_between_members_as_percent_of_their_mean_size": 5.6}, "r²SCAN-D4 against ωB97M-V": {"on_each_member's_sign": {"agree": 5, "disagree": 0}, "on_each_pair's_order": {"agree": 10, "disagree": 0}, "mean_difference": -0.052, "mean_absolute_difference_as_percent_of_the_mean_size": 0.7, "mean_absolute_difference_in_changes_between_members_as_percent_of_their_mean_size": 8.3}, "B2GP-PLYP-D3(BJ) against ωB97M-V": {"on_each_member's_sign": {"agree": 5, "disagree": 0}, "on_each_pair's_order": {"agree": 10, "disagree": 0}, "mean_difference": -0.088, "mean_absolute_difference_as_percent_of_the_mean_size": 0.9, "mean_absolute_difference_in_changes_between_members_as_percent_of_their_mean_size": 5.1}, "CCSD(T) against ωB97M-V": {"on_each_member's_sign": {"agree": 5, "disagree": 0}, "on_each_pair's_order": {"agree": 10, "disagree": 0}, "mean_difference": 0.028, "mean_absolute_difference_as_percent_of_the_mean_size": 0.4, "mean_absolute_difference_in_changes_between_members_as_percent_of_their_mean_size": 2.8}}}, {"quantity": "the threshold at 0 K of dissociative attachment, with the electron on what remains, in eV", "methods_and_checks": ["A threshold is the least energy that an electron has to bring for the parts at rest, with no barrier or resonance calculated, and a negative one means that the step gives out energy. Single points in PySCF, in a triple-zeta basis with diffuse functions (quadruple zeta for CCSD(T)), on ωB97X-D3(BJ) structures, with a shared spin–orbit shift and, unless the value is vertical, zero-point energy. A member may never have been made. Each ion has the lowest form that any start reached. Other isomers weren't searched for, and may lie lower. Thresholds of attachment aren't checked against measurements."], "members": [{"member": "e⁻ + BH3(PMe3) → BH2(PMe3)⁻ + H (X = H)", "ωB97M-V": 4.02, "PBE0-D3(BJ)": 3.91, "r²SCAN-D4": 3.88, "B2GP-PLYP-D3(BJ)": 3.93, "CCSD(T)": 3.88}, {"member": "e⁻ + BMe3(PMe3) → BMe2(PMe3)⁻ + CH3 (X = Me)", "ωB97M-V": 4.0, "PBE0-D3(BJ)": 3.86, "r²SCAN-D4": 3.61, "B2GP-PLYP-D3(BJ)": 3.86, "CCSD(T)": 3.8}, {"member": "e⁻ + BF3(PMe3) → BF2(PMe3)⁻ (as loosely held pieces) + F (X = F)", "note": "BF2(PMe3)⁻ has 1 stretched or broken B–P bond (4.59 Å). Without the long bond, its pieces are BF2 (Hirshfeld charge -0.83) and C3H9P (Hirshfeld charge -0.17). So this value isn't comparable with an intact ion's.", "ωB97M-V": 6.42, "PBE0-D3(BJ)": 6.58, "r²SCAN-D4": 6.68, "B2GP-PLYP-D3(BJ)": 6.59, "CCSD(T)": 6.46}, {"member": "e⁻ + BCl3(PMe3) → BCl2(PMe3)⁻ + Cl (X = Cl)", "ωB97M-V": 4.52, "PBE0-D3(BJ)": 4.45, "r²SCAN-D4": 4.38, "B2GP-PLYP-D3(BJ)": 4.46, "CCSD(T)": 4.35}, {"member": "e⁻ + BBr3(PMe3) → BBr2(PMe3)⁻ + Br (X = Br)", "ωB97M-V": 3.45, "PBE0-D3(BJ)": 3.55, "r²SCAN-D4": 3.46, "B2GP-PLYP-D3(BJ)": 3.54, "CCSD(T)": 3.37}], "agreement": {"margin": 0.05, "all methods": {"on_each_member's_sign": {"agree": 5, "disagree": 0}, "on_each_pair's_order": {"agree": 9, "disagree": 0, "too_close_to_tell": 1}}, "PBE0-D3(BJ) against ωB97M-V": {"on_each_member's_sign": {"agree": 5, "disagree": 0}, "on_each_pair's_order": {"agree": 9, "disagree": 0, "too_close_to_tell": 1}, "mean_difference": -0.012, "mean_absolute_difference_as_percent_of_the_mean_size": 2.6, "mean_absolute_difference_in_changes_between_members_as_percent_of_their_mean_size": 12.5}, "r²SCAN-D4 against ωB97M-V": {"on_each_member's_sign": {"agree": 5, "disagree": 0}, "on_each_pair's_order": {"agree": 9, "disagree": 0, "too_close_to_tell": 1}, "mean_difference": -0.08, "mean_absolute_difference_as_percent_of_the_mean_size": 4.2, "mean_absolute_difference_in_changes_between_members_as_percent_of_their_mean_size": 22.4}, "B2GP-PLYP-D3(BJ) against ωB97M-V": {"on_each_member's_sign": {"agree": 5, "disagree": 0}, "on_each_pair's_order": {"agree": 9, "disagree": 0, "too_close_to_tell": 1}, "mean_difference": -0.006, "mean_absolute_difference_as_percent_of_the_mean_size": 2.5, "mean_absolute_difference_in_changes_between_members_as_percent_of_their_mean_size": 12.4}, "CCSD(T) against ωB97M-V": {"on_each_member's_sign": {"agree": 5, "disagree": 0}, "on_each_pair's_order": {"agree": 9, "disagree": 0, "too_close_to_tell": 1}, "mean_difference": -0.11, "mean_absolute_difference_as_percent_of_the_mean_size": 2.8, "mean_absolute_difference_in_changes_between_members_as_percent_of_their_mean_size": 8.8}}}]}